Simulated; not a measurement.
{"formula": "Ba3AgSn", "space_group": "P2_1/m", "property": "Bader charges", "method": {"name": "r²SCAN, with Bader's analysis of the density", "program": "our DFT code", "known_error": "In our tests on over 100 crystals, our DFT code's and VASP's mean charges of an element differed by 0.01 e in the median, and by about 0.3 e at most, in perchlorates, where our DFT code's match a calculation with all the electrons."}, "notes": ["Sites are numbered by element in the order of the structure's list, and are given only where an element's atoms differ by 0.05 e or more.", "A Bader charge is not an oxidation state: in a salt it's usually smaller, and in an alloy it also counts how the atoms share the space.", "Our own script averages the atoms' charges, and gives any maximum of the density on a bond between two like atoms of a non-metal or metalloid to those atoms.", "Electrons between the atoms, as in an electride, count as an atom's unless the density has a maximum there.", "The values leave out spin–orbit coupling.", "The remaining notes are on the crystal's structure and ground state.", "r²SCAN can give a metal moments that are too large, or that the real one lacks, and can choose the wrong order."], "structure": {"cell": {"a": 8.735, "b": 5.36, "c": 9.56, "beta": 114.19}, "sites": [["Ba", "2e", 0.0537, 0.25, 0.2111], ["Ba", "2e", 0.3241, 0.25, 0.9278], ["Ba", "2e", 0.6282, 0.25, 0.4089], ["Ag", "2e", 0.0471, 0.25, 0.5589], ["Sn", "2e", 0.6805, 0.25, 0.8149]], "relaxed_in": "r²SCAN", "starting_structure": "a calculated one from the Alexandria database"}, "values": {"mean_charges_e": {"Ba": 1.04, "Ag": -0.93, "Sn": -2.2}, "charges_of_unlike_sites_e": {"Ba1": 1.11, "Ba2": 0.95, "Ba3": 1.07}, "mean_basin_volumes_Å3": {"Ba": 35.0, "Ag": 36.7, "Sn": 62.4}}, "ground_state": {"method": "r²SCAN", "program": "our DFT code", "energy_above_hull_meV_per_atom": 55, "magnetic_order": "antiferromagnetic"}, "run_times": {"this_property": ["Our DFT code, r²SCAN single point with Bader charges (20 atoms, 112 k-points, spin-polarised): 3.5 min on 16 vCPUs (AMD EPYC)."]}}